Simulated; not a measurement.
{"title": "The residual resistivity of NiSi (MnP type) with N between the sites, 12.0 for each 100 of all its sites", "composition, at.%": {"Ni": 44.7, "Si": 44.7, "N": 10.7}, "the perfect crystal": "NiSi (MnP type), Pnma (62)", "series": ["The residual resistivity of NiSi (MnP type) with N between the sites", "The residual resistivity of NiSi (MnP type) with defects, about 12 for each 100 of all the crystal's sites", "The residual resistivity of conductors with N between the sites, about 12 for each 100 of all the crystal's sites"], "method": "The Kubo–Greenwood formula, summed by our own script on the levels and velocities of plane-wave PAW DFT in VASP 6.6.1, in r²SCAN, PBEsol and LDA, all on structures that PBEsol relaxed at 520 eV on 2×2×2 k-points. Each method has one self-consistent run on each cell, on 8 other inequivalent k-points, at 400 eV, with a Gaussian smearing of 0.1 eV and the PBE PAW datasets N, Si and Ni. These cells have no spin, since PBEsol, begun with parallel moments, had kept none over 0.15 μB by the end of its relaxation, though its iterations can lose weak ones. A periodic cell conducts perfectly by itself, so each one's conductivity, as a mean over directions, was summed with an added scattering rate η of 0.1 to 0.5 eV (a Lorentzian's half width), and fitted to 1/(ρ + aη) + cη. The result is the cells' mean ρ, and the extrapolation is our own. The atoms are at rest, so it leaves out phonons, as well as grain boundaries, surfaces, spin–orbit coupling and localisation beyond the cell.", "structures found by": "Three supercells of different shapes each had 96 Ni and 96 Si sites. In each, 23 N atoms were put at random, but at least 2.45 Å apart, on images of one place. That place is the lowest that the learned potential PET-MAD found for a lone one, by relaxing it from 8 holes and points between neighbours. Each cell was shaken and relaxed on PET-MAD, and PBEsol then relaxed its atoms and its cell. The disorder is frozen in, and wasn't annealed. We didn't calculate whether the crystal would hold so much, or would hold it in this form, so a real film may instead have other defects, clusters or a second phase.", "our tests": "We compared about 680 of our results with about 3 defects for each 100 sites, in PBEsol, with the dilute limit by another method and program, which they needn't match exactly. In hosts with ample carriers, about 530 defects with no spin gave a median of 0.99 times that limit, with four fifths between 0.78 and 1.22 times, and all between 0.3 and 2.5. Another 70 weak scatterers, whose limit is under 5 µΩ·cm, gave 0.8 to 2.3 times, and 34 that were run with spin 0.2 to 1.9. In semimetals and other hosts with few carriers, 46 gave 0.1 to 3.3 times. That leaves out the cases that we call unresolved and ten whose guests lay in another place, and no larger amount was compared. The functionals share these errors, so their spread is no bound on them.", "lab check": "This method narrowly passed its lab check on crystals. r²SCAN (or PBEsol, for three with moments) was off by a factor of 1.32 on average, where our limit for passing is 1.35, against the measured residual resistivities of 21 crystals with 2 to 26% of vacancies or solutes. It gave 0.6 to 1.3 times the measured value, but 3.5 times for one nitride whose perfect crystal is unstable. It put in the right order all ten pairs that differ only in amount, and whose measured values differ by over 20%. None had interstitials or exchanged atoms, and none was of NiAl, TiN, Ru, Mo, Rh or Ir.", "doubts": ["Some of these results are doubtful; see the notes after them."], "results": {"r²SCAN": {"the residual resistivity, in µΩ·cm": 200, "the same from each cell alone, µΩ·cm": [187, 195, 217], "the same from η of 0.2 to 0.6 eV, µΩ·cm": 202, "the same for the perfect crystal, which should give zero, µΩ·cm": 0.9, "states at the Fermi level, per eV and atom": 0.32, "the perfect crystal's states there": 0.26}, "PBEsol": {"the residual resistivity, in µΩ·cm": 190, "the same from each cell alone, µΩ·cm": [178, 186, 206], "the same from η of 0.2 to 0.6 eV, µΩ·cm": 191, "the same for the perfect crystal, which should give zero, µΩ·cm": 0.9, "states at the Fermi level, per eV and atom": 0.34, "the perfect crystal's states there": 0.27}, "LDA": {"the residual resistivity, in µΩ·cm": 188, "the same from each cell alone, µΩ·cm": [176, 184, 203], "the same from η of 0.2 to 0.6 eV, µΩ·cm": 189, "the same for the perfect crystal, which should give zero, µΩ·cm": 0.9, "states at the Fermi level, per eV and atom": 0.34, "the perfect crystal's states there": 0.27}}, "the methods' range, as % of their mean": 6, "the resistivity over the number of defects for each 100 of all the sites, µΩ·cm": {"r²SCAN": 17, "PBEsol": 16, "LDA": 16}, "each element's rough share of the states at the Fermi level within the atoms' spheres, in r²SCAN, %": {"Ni": 80, "Si": 15, "N": 5}, "the relaxed cells, in PBEsol": {"density, g/cm³": 5.85, "the perfect crystal's density, g/cm³": 6.09, "swelling over the perfect crystal with as many sites, % by volume (unsure by 0.5 points or more)": 8.0, "a guest's mean number of host atoms within 1.25 times its distance from the second nearest": {"Si": 2.0, "Ni": 3.0}, "the largest principal strain of any cell against the perfect crystal, at equal volumes, % (unsure by up to 2 points)": 8.9, "rms move of the atoms from their sites, Å": 0.22, "shortest and typical distance from an atom of the first element to the nearest of the second, Å": {"N–N": [2.83, 3.44], "N–Ni": [1.86, 1.93], "N–Si": [1.71, 1.74], "Ni–Ni": [2.46, 2.57], "Ni–Si": [2.16, 2.26], "Si–Si": [2.47, 2.66]}}, "the first cell": {"vectors, Å": [[0.01, 7.421, -10.926], [-10.151, -7.357, -5.414], [-10.169, 7.365, 5.437]], "atoms, Å": [["N", -5.32, 8.29, -9.06], ["N", -10.48, 4.63, -3.44], ["N", -10.0, -0.89, -1.91], ["N", -7.4, -0.83, -0.65], ["N", -7.73, 1.02, -4.66], ["N", -12.96, 4.58, 0.8], ["N", -7.44, 6.44, -6.26], ["N", -15.41, -2.69, -3.48], ["N", -5.4, 8.16, -3.59], ["N", -10.3, 12.13, -3.59], ["N", -15.53, 4.63, -9.05], ["N", -2.83, 1.01, -4.6], ["N", -15.02, 10.17, -7.32], ["N", -12.89, 4.61, -10.14], ["N", -10.37, 4.75, 1.99], ["N", -7.27, 10.3, -6.19], ["N", -12.51, 6.38, -6.18], ["N", -12.91, 0.81, -10.12], ["N", -15.09, 6.5, -1.92], ["N", -9.93, 2.72, -12.86], ["N", -9.88, -0.94, -7.33], ["N", -17.54, 2.72, -6.25], ["N", -17.53, 6.45, -6.21], ["Si", -14.27, 0.92, -4.96], ["Si", -13.59, 2.75, -2.19], ["Si", -11.1, 2.76, -0.46], ["Si", -11.82, 0.99, -3.26], ["Si", -14.26, 1.03, 0.46], ["Si", -13.28, 10.12, -7.42], ["Si", -10.97, 10.15, -5.98], ["Si", -11.67, 8.36, -8.6], ["Si", -14.53, 5.11, -10.4], ["Si", -13.63, 6.49, -7.56], ["Si", -10.77, 6.48, -6.09], ["Si", -11.69, 4.63, -8.81], ["Si", -14.31, 4.51, -4.94], ["Si", -13.37, 6.57, -2.08], ["Si", -11.03, 6.58, -0.61], ["Si", -12.21, 4.61, -3.33], ["Si", -14.7, 4.55, 0.66], ["Si", -3.46, -0.83, -2.18], ["Si", -11.07, 6.58, 4.81], ["Si", -12.05, 4.63, 2.3], ["Si", -14.4, 8.3, -4.82], ["Si", -3.42, 2.8, -7.74], ["Si", -10.99, 10.2, -0.56], ["Si", -11.83, 8.39, -3.29], ["Si", -9.21, -2.83, -4.89], ["Si", -8.3, -0.81, -2.15], ["Si", -5.66, 6.52, -11.52], ["Si", -6.8, -2.78, -3.2], ["Si", -9.23, 0.87, -10.29], ["Si", -8.57, 2.74, -7.74], ["Si", -5.96, 2.97, -5.94], ["Si", -6.7, 1.02, -8.75], ["Si", -9.46, 0.91, -4.84], ["Si", -8.56, 2.91, -2.13], ["Si", -6.03, 2.85, -0.53], ["Si", -6.68, 1.13, -3.23], ["Si", -9.28, 1.02, 0.59], ["Si", -8.44, 10.29, -7.59], ["Si", -15.67, 2.91, -11.57], ["Si", -7.05, 8.29, -8.84], ["Si", -9.33, 4.56, -10.28], ["Si", -8.58, 6.34, -7.64], ["Si", -5.7, 6.27, -6.15], ["Si", -6.72, 4.5, -8.71], ["Si", -9.39, 4.51, -4.89], ["Si", -8.59, 6.36, -2.19], ["Si", -6.0, 6.53, -0.51], ["Si", -6.73, 4.64, -3.03], ["Si", -9.3, 4.69, 0.59], ["Si", -8.53, 6.71, 3.19], ["Si", -16.21, -0.68, -0.54], ["Si", -7.01, 4.78, 2.03], ["Si", -9.37, 8.36, -4.91], ["Si", -8.54, 10.02, -2.22], ["Si", -15.82, 2.69, -6.01], ["Si", -7.12, 8.07, -3.4], ["Si", -9.3, 8.37, 0.46], ["Si", -18.67, 2.78, -2.19], ["Si", -16.12, 2.69, -0.46], ["Si", -16.84, 0.99, -3.23], ["Si", -9.21, 12.24, -4.99], ["Si", -18.72, 6.54, -7.62], ["Si", -15.8, 6.37, -6.02], ["Si", -17.27, 4.64, -8.9], ["Si", -4.56, 1.07, -4.77], ["Si", -3.47, 2.89, -2.15], ["Si", -11.07, -4.62, -5.96], ["Si", -1.61, 1.06, -3.27], ["Si", -4.13, 0.93, 0.51], ["Si", -13.41, 2.77, -13.14], ["Si", -11.08, 2.72, -11.49], ["Si", -11.82, 0.96, -14.22], ["Si", -4.16, 4.64, -10.42], ["Si", -3.33, 6.41, -7.75], ["Si", -11.0, -1.05, -11.41], ["Si", -1.87, 4.67, -8.9], ["Si", -4.07, 4.55, -5.07], ["Si", -13.54, -1.07, -7.6], ["Si", -11.07, -0.95, -6.0], ["Si", -11.74, -2.84, -8.59], ["Si", -14.25, -2.66, -4.84], ["Si", -13.47, -0.8, -2.17], ["Si", -11.16, 6.58, -11.47], ["Si", -11.92, -2.76, -3.35], ["Si", -4.45, 8.17, -5.03], ["Si", -13.51, 2.65, -7.63], ["Si", -11.12, 2.72, -6.0], ["Si", -11.73, 0.85, -8.75], ["Si", -9.27, -6.3, -4.95], ["Si", -8.21, 2.8, -13.04], ["Si", -6.02, 2.8, -11.42], ["Si", -16.96, 8.37, -8.71], ["Si", -9.25, -2.78, -10.32], ["Si", -8.16, -0.92, -7.53], ["Si", -6.03, -0.92, -5.97], ["Si", -16.85, 4.5, -3.21], ["Ni", -15.14, 0.99, -1.71], ["Ni", -12.83, 2.72, -4.48], ["Ni", -10.29, 2.64, -3.77], ["Ni", -12.58, 0.99, -1.03], ["Ni", -15.11, 8.2, -7.06], ["Ni", -12.73, 2.57, 1.25], ["Ni", -10.22, 2.69, 1.79], ["Ni", -12.5, 8.38, -6.33], ["Ni", -15.03, 4.52, -7.16], ["Ni", -12.73, 6.72, -9.65], ["Ni", -10.25, 6.51, -9.29], ["Ni", -12.58, 4.4, -6.67], ["Ni", -15.16, 4.38, -1.59], ["Ni", -12.87, 6.61, -4.27], ["Ni", -10.28, 6.62, -3.85], ["Ni", -12.58, 4.64, -1.11], ["Ni", -4.92, 4.81, -12.72], ["Ni", -12.83, 6.51, 0.95], ["Ni", -10.28, 6.76, 1.61], ["Ni", -12.55, 12.13, -6.48], ["Ni", -5.0, 1.23, -7.01], ["Ni", -12.81, 10.19, -4.56], ["Ni", -10.32, 10.09, -3.75], ["Ni", -12.62, 8.48, -1.06], ["Ni", -10.06, 4.63, -12.53], ["Ni", -7.75, -1.08, -4.28], ["Ni", -5.26, -0.88, -3.75], ["Ni", -7.49, 4.55, -11.88], ["Ni", -10.06, 1.09, -7.07], ["Ni", -7.73, 2.76, -9.93], ["Ni", -5.13, 2.81, -9.3], ["Ni", -7.45, 1.05, -6.58], ["Ni", -10.07, 1.16, -1.62], ["Ni", -7.68, 3.08, -4.29], ["Ni", -5.16, 2.98, -3.68], ["Ni", -7.56, 1.22, -1.11], ["Ni", -9.96, 8.35, -7.14], ["Ni", -7.75, 2.82, 1.11], ["Ni", -5.17, 2.77, 1.77], ["Ni", -7.49, 8.37, -6.53], ["Ni", -10.11, 4.55, -7.12], ["Ni", -7.77, 6.27, -9.71], ["Ni", -5.15, 6.27, -9.25], ["Ni", -7.66, 4.37, -6.55], ["Ni", -10.09, 4.64, -1.5], ["Ni", -7.77, 6.12, -4.37], ["Ni", -5.1, 6.1, -3.85], ["Ni", -7.58, 4.67, -0.85], ["Ni", -10.02, 11.96, -7.02], ["Ni", -7.75, 6.63, 0.99], ["Ni", -15.24, -0.65, -3.72], ["Ni", -7.55, 12.4, -6.68], ["Ni", -10.13, 8.36, -1.73], ["Ni", -7.82, 10.01, -4.35], ["Ni", -15.37, 2.73, -9.15], ["Ni", -7.6, 8.07, -1.18], ["Ni", -10.12, 8.36, 3.7], ["Ni", -17.87, 2.79, -4.35], ["Ni", -15.31, 2.73, -3.78], ["Ni", -17.73, 1.07, -0.99], ["Ni", -10.0, 11.9, -1.7], ["Ni", -17.89, 6.62, -9.85], ["Ni", -15.28, 6.93, -9.27], ["Ni", -17.67, 4.6, -6.64], ["Ni", -4.99, 1.05, -1.66], ["Ni", -2.54, 2.97, -4.45], ["Ni", -10.19, -4.57, -9.2], ["Ni", -2.5, 1.01, -1.14], ["Ni", -4.89, 8.26, -7.16], ["Ni", -12.8, -4.63, -4.44], ["Ni", -10.29, -4.53, -3.81], ["Ni", -12.54, 0.94, -12.05], ["Ni", -4.91, 4.55, -7.31], ["Ni", -2.64, 6.56, -10.02], ["Ni", -10.23, -0.55, -14.79], ["Ni", -2.37, 4.61, -6.64], ["Ni", -5.02, 4.68, -1.53], ["Ni", -12.67, -1.19, -9.77], ["Ni", -10.21, -0.98, -9.24], ["Ni", -12.57, -2.77, -6.37], ["Ni", -15.09, 4.93, -12.5], ["Ni", -12.74, -0.86, -4.41], ["Ni", -10.29, -1.05, -3.87], ["Ni", -12.55, 4.63, -12.09], ["Ni", -15.05, 0.86, -7.14], ["Ni", -12.84, 2.71, -9.86], ["Ni", -10.28, 2.7, -9.3], ["Ni", -12.58, 0.81, -6.57], ["Ni", -10.09, 0.7, -12.45], ["Ni", -7.69, -4.6, -4.36], ["Ni", -15.34, 2.61, 1.72], ["Ni", -7.48, 1.05, -11.92], ["Ni", -10.04, -2.95, -7.06], ["Ni", -7.7, -1.0, -9.71], ["Ni", -15.38, 6.31, -3.86], ["Ni", -7.49, -2.82, -6.4]]}, "notes_on_the_results": {"doubts": ["A cell changed its shape by 9%, which a film's surroundings might not allow. So it may no longer have the named structure."]}, "run_times": ["relaxations with the learned potential PET-MAD, and not DFT, 5 runs (57 to 215 atoms): 35 to 85 s each on 4 vCPUs (AMD EPYC).", "PBEsol test for moments, in VASP, 4 runs (192 to 215 atoms): 892 to 3,846 s each on 32 vCPUs (AMD EPYC).", "PBEsol relaxation, in VASP, 7 runs (192 to 215 atoms): 2,682 to 8,015 s each on 32 vCPUs (AMD EPYC, Intel Xeon).", "r²SCAN single point with optical matrix elements, in VASP, 6 runs (192 to 215 atoms): 1,373 to 3,660 s each on 32 vCPUs (AMD EPYC, Intel Xeon).", "PBEsol single point with optical matrix elements, in VASP, 6 runs (192 to 215 atoms): 1,057 to 4,247 s each on 32 vCPUs (AMD EPYC, Intel Xeon).", "LDA single point with optical matrix elements, in VASP, 6 runs (192 to 215 atoms): 983 to 4,476 s each on 32 vCPUs (AMD EPYC, Intel Xeon)."]}